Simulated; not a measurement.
{"formula": "Sc4Hf3O12", "space_group": "P-1", "property": "orbital make-up of the electronic states", "method": {"name": "r²SCAN, with Löwdin's projections of the states", "program": "our DFT code", "known_error": "In our tests on 61 crystals, our DFT code and VASP agreed within 0.05 eV on a centre and 1 point on a share nine times in ten, but another choice of orbitals often changes a share by 10 to 60% of itself, and typically moves a centre by 0.1 eV, or by 0.3 for an early metal's d and 0.7 for a metal's p."}, "notes": ["Our DFT code projects the states on free atoms' orbitals, made orthogonal by Löwdin's method, and our own script averages over energy, so counts and shares are approximate.", "A shell's centre is the mean energy of the middle 80% of its filled states, over all its element's atoms, and its marks are the means around their 10% and 90% points. Its count includes its share of the bonds, so a formally empty shell has one too.", "What a shell has below the lowest energy that is counted, as in the 2s bands of N, O and F, is left out, so its count can be short.", "Energies are from the valence-band top, and states are counted down to −12 eV. A shell may have gaps between its marks, so its centre is a mean and needn't be a level. Weight in a distant band can pull a mark far out, and the centre too.", "The shares of the highest filled and the lowest empty state are means over any states that are degenerate with them. Those within 0.3 eV can differ, since a flatter band nearby can outweigh that state.", "The rest of the states lies in shells that aren't named, such as most elements' outer s, or in no orbital, as between the atoms. Most metals' empty p shells aren't projected on, so their neighbours' counts and shares take in part of that weight.", "The d shell of Sc is wide enough to take in part of the neighbours' states, so its weight in the filled states can be too high.", "These states are calculated without spin–orbit coupling, which would split Hf 5d.", "The remaining notes are on the crystal's structure and ground state.", "The gap in r²SCAN is typically 20 to 30% too narrow, by our tests."], "structure": {"cell": {"a": 6.156, "b": 6.152, "c": 12.214, "alpha": 99.41, "beta": 99.34, "gamma": 99.7}, "sites": [["Sc", "2i", 0.1051, 0.1363, 0.4059], ["Sc", "2i", 0.1786, 0.3945, 0.6814], ["Sc", "2i", 0.1873, 0.3926, 0.1798], ["Sc", "2i", 0.3585, 0.6789, 0.9456], ["Hf", "2i", 0.1112, 0.1402, 0.9058], ["Hf", "2i", 0.3579, 0.6827, 0.4442], ["Hf", "2i", 0.496, 0.9945, 0.7509], ["O", "2i", 0.0702, 0.4188, 0.8405], ["O", "2i", 0.0814, 0.8247, 0.9639], ["O", "2i", 0.084, 0.8217, 0.4634], ["O", "2i", 0.0848, 0.4222, 0.3415], ["O", "2i", 0.1743, 0.0621, 0.7116], ["O", "2i", 0.1828, 0.0558, 0.2004], ["O", "2i", 0.3179, 0.4151, 0.0374], ["O", "2i", 0.3241, 0.4266, 0.5403], ["O", "2i", 0.4022, 0.6765, 0.7783], ["O", "2i", 0.4069, 0.6833, 0.2817], ["O", "2i", 0.4396, 0.0953, 0.911], ["O", "2i", 0.4445, 0.0917, 0.4118]], "relaxed_in": "r²SCAN", "starting_structure": "a calculated one from the Materials Project"}, "values": {"filled_shells": {"Sc 3d": {"electrons_per_atom": 1.2, "centre_eV": -2.47, "lower_mark_eV": -3.9, "upper_mark_eV": -0.8}, "Hf 5d": {"electrons_per_atom": 1.7, "centre_eV": -3.1, "lower_mark_eV": -4.1, "upper_mark_eV": -1.3}, "O 2p": {"electrons_per_atom": 5.0, "centre_eV": -2.02, "lower_mark_eV": -3.8, "upper_mark_eV": -0.4}}, "shares_within_0.3_eV_of_the_valence_band_top_percent": {"O 2p": 95, "Sc 3d": 2, "Hf 5d": 1, "the rest": 2}, "shares_within_0.3_eV_of_the_conduction_band_bottom_percent": {"Sc 3d": 67, "Hf 5d": 22, "O 2p": 8, "the rest": 3}, "shares_of_the_highest_filled_state_percent": {"O 2p": 97, "Sc 3d": 1, "Hf 5d": 1, "the rest": 2}, "shares_of_the_lowest_empty_state_percent": {"Sc 3d": 62, "Hf 5d": 25, "O 2p": 9, "the rest": 4}}, "ground_state": {"method": "r²SCAN", "program": "our DFT code", "energy_above_hull_meV_per_atom": 15, "magnetic_order": "none"}, "run_times": {"this_property": ["Our DFT code, r²SCAN single point with density of states (38 atoms, 75 k-points, 500-point k-mesh for the density of states): 2.9 min on 16 vCPUs (AMD EPYC)."]}}